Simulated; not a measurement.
{"formula": "CrSi", "space_group": "P2_13", "property": "dilute substitutional solute", "of": {"solute": "Sb"}, "method": {"name": "r²SCAN supercell, relaxed in a fixed cell and corrected for its strain", "program": "dft", "known_error": "In pure non-magnetic metals, plain r²SCAN missed 22 measured heats of solution by 0.13 eV on average and up to 0.5, 32 changes of volume by 0.6 Å³ and up to 3.8, with transition metals' the worst, and 18 bindings with a vacancy by 0.07 eV and up to 0.2, and all three heats at saturation were 0.3 to 0.7 eV too high; no compound was checked; no magnet was checked in this functional."}, "notes": ["One atom of Sb took the place of one of Si or Cr in a ferrimagnetic supercell of 72 atoms that repeats every 10.4 Å, and the atoms were relaxed in the fixed cell. Each of four unlike sites was calculated.", "The remaining notes are on the crystal's structure and ground state.", "r²SCAN puts the magnetic metals Cr, Fe and Co too low in energy beside many of their compounds, so one that has been made can seem unstable, most of all where that element is among its competing phases.", "r²SCAN can give a metal moments that are too large, or that the real one lacks, and can choose the wrong order."], "caution": "The crystal's structure or ground state is in some doubt; see the notes after the results.", "structure": {"cell": {"a": 4.621}, "sites": [["Cr", "4a", 0.1114, 0.1114, 0.1114], ["Si", "4a", 0.4039, 0.4039, 0.4039]], "relaxed_in": "r²SCAN", "starting_structure": "a measured one from the Crystallography Open Database"}, "values": {"replaces": "Si", "heat_of_solution_from_its_element_eV": 1.47, "chemical_potential_of_the_replaced_atom_for_that_heat_from_its_element_eV": -0.33, "heat_of_solution_at_saturation_eV": 1.61, "change_of_volume_Å3_per_solute_atom": 10.6}, "ground_state": {"method": "r²SCAN", "program": "dft", "energy_above_hull_meV_per_atom": 70, "magnetic_order": "ferrimagnetic", "kind_of_order_is_decided_in_this_method": false}, "notes_on_the_results": {"notes": ["Its heat of solution on Si is 1.47 eV, counted from rhombohedral Sb (space group R-3m). By these energies the host lies above a mixture of other phases, and so can't grow in equilibrium. The conditions that those would set stand in for its growth, with a chemical potential, counted from the element at 0 K, of −0.33 eV for Si. The heat would be 1.54 eV on Si, 2.50 eV on Cr and 2.84 eV on Cr. At saturation the heat on Si is 1.61 eV, with chemical potentials, counted from the elements at 0 K, of −0.15 eV for Sb and −0.33 eV for Si, in equilibrium with solid Cr₅Si₃ (structure by analogy), solid CrSi₂ from the Materials Project and solid CrSb from the Materials Project. That heat depends on how stable solid Cr₅Si₃ really is, for which only a predicted structure was used. The higher the heat at saturation, the less dissolves. The host lies 70 meV per atom above its competing phases of other formulas, and is taken as level with them for the chemical potentials, which is a convention: setting them by the host and some of those phases could move a heat by many times that much.", "With the Sb on Si, relaxing moves the nearest atoms: 7 Cr by 0.09 Å outwards on average; 3 Si by 0.08 Å outwards. The Sb ends 0.03 Å off the site, and as nearest neighbours has 7 Cr at 2.51 to 2.62 Å and 6 Si at 2.90 to 2.96 Å. By the cell's stress and the host's bulk modulus, each atom of Sb would swell the crystal by 10.6 Å³, or 86% of a mean atom's volume. For the fixed cell's strain, 0.04 eV has been taken off its energy there. For a large misfit, larger cells changed the heats by up to 0.2 eV in our three tests, and may change them by more. The Sb has next to no moment. It changes the crystal's net moment by −0.27 μB.", "On Si the Sb would change the volume by +10.4 Å³, and has 7 Cr at 2.48 to 2.68 Å and 6 Si at 2.89 to 2.95 Å. On Cr it would change the volume by +11.8 Å³, and has 7 Si at 2.64 to 2.75 Å and 6 Cr at 2.72 to 2.91 Å. On Cr it would change the volume by +10.6 Å³, and has 7 Si at 2.67 to 2.79 Å and 6 Cr at 2.75 to 2.88 Å.", "No site between the atoms was calculated. Each cell was relaxed again after the Sb had been pushed 0.3 Å off its place, so that no symmetry could hold it. That gained no more than 0.02 eV. A lower form may still have been missed. Zero-point motion and the entropy of vibrations are left out.", "The remaining notes are on the crystal's structure and ground state.", "The magnetic order is undecided, since the lowest states are too close to rank with confidence.", "In its magnetic order, a distortion strains the crystal by up to 0.7% and shifts atoms by up to 0.05 Å, which is averaged out in the structure that is given."]}, "run_times": {"this_property": ["Choice of a supercell: 2 s on 16 vCPUs (AMD EPYC).", "r²SCAN single point (8 atoms, 1,458 k-points, spin-polarised): 24 s on 16 vCPUs (Intel Xeon).", "r²SCAN single point, 6 runs (spin-polarised): from 19 s (8 atoms, 1,458 k-points) to 9.9 min (72 atoms, 162 k-points) on 16 vCPUs (AMD EPYC), summing to 27 min.", "r²SCAN relaxation in a fixed cell, 12 runs (72 atoms, 3×3×3 k-mesh, spin-polarised): from 82 s (5 steps) to 9.8 min (7 steps) on 16 vCPUs (AMD EPYC), summing to 46 min.", "Together these used 20 vCPU-hours.", "Its runs, timed or not, include those on the perfect crystal, but not any shared ones behind its elements' energies and its competing phases."]}}